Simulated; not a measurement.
{"formula": "Ba2CeThS6", "space_group": "P2_1/c", "property": "orbital make-up of the electronic states", "method": {"name": "r²SCAN+rVV10, with Löwdin's projections of the states", "program": "our DFT code", "known_error": "In our tests on 61 crystals, our DFT code and VASP agreed within 0.05 eV on a centre and 1 point on a share nine times in ten, but another choice of orbitals often changes a share by 10 to 60% of itself, and typically moves a centre by 0.1 eV, or by 0.3 for an early metal's d and 0.7 for a metal's p."}, "notes": ["Our DFT code projects the states on free atoms' orbitals, made orthogonal by Löwdin's method, and our own script averages over energy, so counts and shares are approximate.", "A shell's centre is the mean energy of the middle 80% of its filled states, over all its element's atoms, and its marks are the means around their 10% and 90% points. Its count includes its share of the bonds, so a formally empty shell has one too.", "Energies are from the valence-band top, and states are counted down to −12 eV, or −17 for Ba 5p, Ce 5d, Th 6d and S 3p. A shell may have gaps between its marks, so its centre is a mean and needn't be a level. Weight in a distant band can pull a mark far out, and the centre too.", "The shares of the highest filled and the lowest empty state are means over any states that are degenerate with them. Those within 0.3 eV can differ, since a flatter band nearby can outweigh that state.", "In reality the 5f states of Th are much changed by spin–orbit coupling and by correlation, which are left out, so their figures are only a rough guide.", "The rest of the states lies in shells that aren't named, such as most elements' outer s, or in no orbital, as between the atoms. Most metals' empty p shells aren't projected on, so their neighbours' counts and shares take in part of that weight.", "The empty d shell of Ba is projected on for the shares, and not for the counts.", "The d shells of Ba, Ce and Th are wide enough to take in part of the neighbours' states, so their weight in the filled states can be too high.", "The f shell of Th is empty in the free atom, so its count is mixed in from other states, and its weight in the filled states depends much on the projection.", "The remaining notes are on the crystal's structure and ground state.", "r²SCAN leaves the 4f electron of trivalent Ce at the Fermi level, which can make an insulator a metal. A partly filled 4f shell has several states in r²SCAN, and a calculation can end in one that is up to 0.1 eV per atom above the lowest.", "The gap in r²SCAN+rVV10 is typically 20 to 30% too narrow, by our tests.", "With spin–orbit coupling a gap in r²SCAN+rVV10 is usually too narrow, so it needn't be nearer the real one than the gap without."], "caution": "The crystal's structure or ground state is in some doubt; see the notes after the results.", "values": {"filled_shells": {"Ba 5p": {"electrons_per_atom": 6.0, "centre_eV": -11.68, "lower_mark_eV": -12.1, "upper_mark_eV": -10.5}, "Ce 5d": {"electrons_per_atom": 2.2, "centre_eV": null, "lower_mark_eV": null, "upper_mark_eV": -1.0}, "Ce 4f": {"electrons_per_atom": 1.0, "centre_eV": -0.64, "lower_mark_eV": -1.5, "upper_mark_eV": -0.3}, "Th 6d": {"electrons_per_atom": 2.3, "centre_eV": null, "lower_mark_eV": null, "upper_mark_eV": -1.0}, "Th 5f": {"electrons_per_atom": 0.7, "centre_eV": -0.83, "lower_mark_eV": -4.0, "upper_mark_eV": -0.3}, "S 3p": {"electrons_per_atom": 4.8, "centre_eV": -1.22, "lower_mark_eV": -2.4, "upper_mark_eV": -0.3}}, "shares_within_0.3_eV_of_the_valence_band_top_percent": {"S 3p": 87, "Ce 4f": 4, "Ba 5d": 3, "Th 5f": 2, "Th 6d": 1, "the rest": 3}, "shares_within_0.3_eV_of_the_conduction_band_bottom_percent": {"Ce 4f": 95, "S 3p": 2, "Th 6d": 1, "Ba 5d": 1, "the rest": 1}, "shares_of_the_highest_filled_state_percent": {"S 3p": 92, "Ce 4f": 2, "Th 5f": 1, "Ba 5d": 1, "the rest": 4}, "shares_of_the_lowest_empty_state_percent": {"Ce 4f": 99}}, "structure": {"cell": {"a": 7.262, "b": 7.609, "c": 12.724, "beta": 124.65}, "sites": [["Ba", "4e", 0.2301, 0.0668, 0.7498], ["Ce", "2a", 0, 0, 0], ["Th", "2d", 0.5, 0, 0.5], ["S", "4e", 0.1421, 0.2018, 0.4481], ["S", "4e", 0.249, 0.6976, 0.4485], ["S", "4e", 0.346, 0.0285, 0.2472]], "relaxed_in": "r²SCAN+rVV10", "starting_structure": "a calculated one from the Alexandria database"}, "ground_state": {"method": "r²SCAN+rVV10", "program": "our DFT code", "energy_above_hull_meV_per_atom": 37, "magnetic_order": "none"}, "notes_on_the_results": {"notes": ["Part of Ce 5d lies far down, among the s bands, which pull its lower mark down to −11.0 eV, and can pull its centre too, which comes out at −3.14 eV, so neither is given as a value.", "Part of Th 6d lies far down, among the s bands, which pull its lower mark down to −11.1 eV, and can pull its centre too, which comes out at −3.23 eV, so neither is given as a value.", "The highest energy at which Ba 5p holds most of the states is −11.64 eV, and the next band begins 0.15 eV above that.", "These states are calculated without spin–orbit coupling, which would split Ba 5p, Ce 4f, Th 5f and Th 6d.", "The remaining notes are on the crystal's structure and ground state.", "Its Ce comes out tetravalent, with no moment, which is doubtful in a compound without N, O, F or Cl: in our tests Ce was trivalent in all 30 such compounds that had a gap and a measured structure, though most of their formulas ask for that. So the real crystal, if it exists, may have moments on Ce, and then a narrower gap or none, whatever the method's usual error."]}, "run_times": {"this_property": ["Our DFT code, r²SCAN+rVV10 single point with density of states, 2 runs (20 atoms, 48 k-points, 384-point k-mesh for the density of states): 2.3 to 3.0 min each on 16 vCPUs (Intel Xeon).", "Of these, the runs added for the analysis of the shells (methods run: r²SCAN+rVV10) used 37 vCPU-minutes.", "Of these, the runs added for the analysis of the band edges (methods run: r²SCAN+rVV10) used 49 vCPU-minutes.", "A calculation may also rest on runs that weren't added for it."]}}